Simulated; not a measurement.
{"formula": "Cs3NiCl7", "space_group": "P4/mbm", "property": "effective masses", "method": {"name": "r²SCAN+U+rVV10 without spin–orbit coupling or phonons, as the bare bands' conductivity masses, averaged over each edge's carriers at 300 K", "program": "The DFT code and BoltzTraP2 26.3.1"}, "notes": ["A carrier's mass is the harmonic mean over directions.", "The distance to the next band is the least at one k-point, among the states within 0.1 eV of the edge.", "Spin–orbit coupling splits a degenerate valence top, and can make the holes' density-of-states mass lighter.", "Values are capped at 50 mₑ. A heavier mass is only rough, and the interpolation's noise can make it far too light.", "The remaining notes are on the crystal's structure and ground state.", "In a compound of low-spin Fe, Co or Ni without moments, the gap in r²SCAN+U+rVV10 can be too wide as well as too narrow."], "caution": "Some of these results are doubtful; see the notes after them.", "structure": {"cell": {"a": 9.629, "c": 7.104}, "sites": [["Cs", "2a", 0, 0, 0], ["Cs", "4h", 0.1803, 0.6803, 0.5], ["Ni", "2d", 0, 0.5, 0], ["Cl", "2b", 0, 0, 0.5], ["Cl", "4g", 0.1638, 0.6638, 0], ["Cl", "8k", 0.3842, 0.8842, 0.2211]], "relaxed_in": "r²SCAN+U+rVV10 (U = 2.4 eV on Ni)", "starting_structure": "a calculated one from the Alexandria database"}, "values": {"electron_mass_mₑ": 10, "electron_masses_by_direction_mₑ": {"in the ab plane": "over 50", "along c": 3.5}, "electron_density_of_states_mass_mₑ": 14, "effective_density_of_conduction_states_at_300_K_per_cm3": 1.3e+21, "conduction_bottom_at": "A", "distance_to_the_next_conduction_band_eV": 0.0, "hole_mass_mₑ": 3.8, "hole_masses_by_direction_mₑ": {"in the ab plane": 4.0, "along c": 3.5}, "hole_density_of_states_mass_mₑ": 16, "effective_density_of_valence_states_at_300_K_per_cm3": 1.7e+21, "valence_top_at": "Γ", "distance_to_the_next_valence_band_eV": 0.0}, "ground_state": {"method": "r²SCAN+U+rVV10", "program": "dft", "energy_above_hull_meV_per_atom": 97, "magnetic_order": "none"}, "notes_on_the_results": {"notes": ["Electrons, whose edge lies at A: 260 mₑ in the ab plane and 3.53 along c, with a harmonic mean of 10.3. Their density-of-states mass, with all bands and valleys, is 13.8 mₑ. Two bands meet at the edge, to within 5 meV.", "Two bands meet at the valence top, to within 5 meV.", "The gap of these bands, 0.86 eV, is well under HSE06's with spin–orbit coupling, 1.77, but HSE06 can overstate the gaps of such compounds, so either may be the nearer."], "on_the_method": {"known_error": "We have no test on bands as narrow as its electrons' and holes', whose masses depend strongly on the functional and the U, and whose real carriers often hop as small polarons."}}, "run_times": {"this_property": ["r²SCAN+U+rVV10 single point with band energies, 7 runs (22 atoms, 72 k-points): from 8 s (bands at 2 k-points) to 58 s (bands at 320 k-points) on 16 vCPUs (AMD EPYC), summing to 3.5 min.", "BoltzTraP2, band interpolation and Boltzmann transport (22 atoms, 14 bands, 483 irreducible k-points): 9 s on 4 vCPUs (Intel Xeon).", "Together these used 57 vCPU-minutes."]}}